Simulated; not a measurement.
{"formula": "Ca2CoSn2", "space_group": "C2/m", "property": "electric field gradients and quadrupole couplings", "method": {"name": "r²SCAN", "program": "dft", "known_error": "In our tests on 74 crystals, none a known magnet or with a U, 83 quadrupole couplings lay typically 10% from the measured ones, but small ones can be far off, and in four salts with nearly degenerate d orbitals Fe's Mössbauer splittings were mostly 1.6 to 3 times too large."}, "notes": ["The gradients are for atoms at rest. Vzz is the tensor's principal value of largest size. A coupling is the size of eQVzz/h, for the isotope's tabulated quadrupole moment Q (Stone, IAEA, INDC(NDS)-0833, 2021). A site's number counts its element's sites in the structure's order.", "Spin–orbit coupling is left out, which can move the gradients at and beside Sn. In our tests it moved some heavy elements' by next to nothing, and Bi's in Bi₂Se₃ by over half.", "The gradients are those of the magnetic state, whose order, uneven filling of the orbitals or slight distortion can give a site a gradient or an asymmetry that the structure's symmetry forbids. Where it makes a site's atoms differ, the largest is given. An NQR line leaves out the hyperfine field of that order, which would split it.", "The remaining notes are on the crystal's structure and ground state.", "r²SCAN puts the magnetic metals Cr, Fe and Co too low in energy beside many of their compounds, so one that has been made can seem unstable, most of all where that element is among its competing phases.", "A non-collinear magnetic order, of which none was calculated, may be lower.", "r²SCAN can give a metal moments that are too large, or that the real one lacks, and can choose the wrong order."], "caution": "Some of these results are doubtful; see the notes after them.", "structure": {"cell": {"a": 11.312, "b": 4.62, "c": 11.107, "beta": 118.91}, "sites": [["Ca", "4i", -0.0094, 0, 0.1647], ["Ca", "4i", 0.1846, 0, 0.6036], ["Co", "4i", 0.2802, 0, 0.1333], ["Sn", "4i", 0.345, 0, 0.9319], ["Sn", "4i", 0.4885, 0, 0.6279]], "relaxed_in": "r²SCAN", "starting_structure": "a calculated one from the Alexandria database"}, "values": {"sites": {"Ca1": {"Vzz_1e21_V_per_m2": 0.58, "asymmetry": 0.31, "isotope": "43Ca", "quadrupole_coupling_size_MHz": 0.577, "highest_NQR_line_MHz": 0.122}, "Ca2": {"Vzz_1e21_V_per_m2": 1.12, "asymmetry": 0.58, "isotope": "43Ca", "quadrupole_coupling_size_MHz": 1.11, "highest_NQR_line_MHz": 0.229}, "Co": {"Vzz_1e21_V_per_m2": 3.29, "asymmetry": 0.23, "Vzz_axis": "at 85° to its shortest bond (to Sn)", "isotope": "59Co", "quadrupole_coupling_size_MHz": 33.4, "highest_NQR_line_MHz": 7.11}, "Sn1": {"Vzz_1e21_V_per_m2": 14.2, "asymmetry": 0.57}, "Sn2": {"Vzz_1e21_V_per_m2": 15.7, "asymmetry": 0.06}}}, "ground_state": {"method": "r²SCAN", "program": "dft", "energy_above_hull_meV_per_atom": 129, "magnetic_order": "antiferromagnetic"}, "notes_on_the_results": {"notes": ["By Löwdin's projections, Co's d orbitals hold 7.80 electrons, and dxy + dx²−y² − (dxz + dyz)/2 − dz² is +0.06, with z along the axis of Vzz. These counts move charge from anions to cations, so they compare only between sites with like neighbours, and to about 0.03 electron. A positive imbalance makes Vzz more positive, but uneven p orbitals, which aren't counted, often outweigh it.", "At Ca1, Ca2, Sn1 and Sn2, a coarser mesh of k-points may change the gradient by up to a quarter, or by 0.04 × 10²¹ V/m² where it is small.", "The remaining notes are on the crystal's structure and ground state.", "In its magnetic order, a distortion strains the crystal by up to 0.3% and shifts atoms by up to 0.02 Å, which is averaged out in the structure that is given."]}, "run_times": {"this_property": ["r²SCAN single point with electric field gradients, with its SCF unconverged (20 atoms, 396 k-points, spin-polarised): 16 min on 16 vCPUs (AMD EPYC).", "r²SCAN single point with electric field gradients, 2 runs (20 atoms, spin-polarised): 27 min (192 k-points) and 1.7 h (396 k-points) on 32 vCPUs (Intel Xeon).", "r²SCAN single point (20 atoms, 256 k-points, spin-polarised): 28 min on 16 vCPUs (Intel Xeon).", "Together these used 80 vCPU-hours."]}}